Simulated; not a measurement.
{"formula": "C13H20BNO2", "space_group": "P-1", "property": "Bader charges", "method": {"name": "r²SCAN+rVV10, with Bader's analysis of the density", "program": "our DFT code", "known_error": "In our tests on over 100 crystals, our DFT code's and VASP's mean charges of an element differed by 0.01 e in the median, and by about 0.3 e at most, in perchlorates, where our DFT code's match a calculation with all the electrons."}, "notes": ["Sites are numbered by element in the order of the structure's list, and are given only where an element's atoms differ by 0.05 e or more.", "A Bader charge is not an oxidation state: in a salt it's usually smaller, and in an alloy it also counts how the atoms share the space.", "Our own script averages the atoms' charges, and gives any maximum of the density on a bond between two like atoms of a non-metal or metalloid to those atoms.", "The remaining notes are on the crystal's structure and ground state.", "In a crystal of molecules, the gap in r²SCAN+rVV10 was typically 35 to 45% narrower than by G₀W₀ in our tests."], "structure": {"cell": {"a": 8.874, "b": 9.204, "c": 9.288, "alpha": 63.64, "beta": 79.23, "gamma": 60.71}, "sites": [["C", "2i", 0.0258, 0.2592, 0.1639], ["C", "2i", 0.0333, 0.9888, 0.177], ["C", "2i", 0.0904, 0.1206, 0.1108], ["C", "2i", 0.0906, 1.0031, 0.7062], ["C", "2i", 0.0975, 0.7328, 0.7191], ["C", "2i", 0.1578, 0.863, 0.6543], ["C", "2i", 0.1625, 0.5049, 0.2919], ["C", "2i", 0.2095, 0.5146, 0.4361], ["C", "2i", 0.297, 0.8497, 0.5332], ["C", "2i", 0.3102, 0.4875, 0.1762], ["C", "2i", 0.4307, 0.2341, 0.8066], ["C", "2i", 0.4432, 0.0812, 0.7721], ["C", "2i", 0.4761, 0.3173, 0.2574], ["H", "2i", 0.0719, 0.3609, 0.1144], ["H", "2i", 0.0841, 0.8801, 0.1366], ["H", "2i", 0.0413, 0.6235, 0.2297], ["H", "2i", 0.1039, 0.5279, 0.5198], ["H", "2i", 0.1372, 0.1048, 0.6556], ["H", "2i", 0.148, 0.6248, 0.6775], ["H", "2i", 0.1424, 0.3841, 0.3332], ["H", "2i", 0.1851, 0.1154, 0.0183], ["H", "2i", 0.2243, 0.6386, 0.3941], ["H", "2i", 0.261, 0.8436, 0.4307], ["H", "2i", 0.2812, 0.4806, 0.0704], ["H", "2i", 0.3216, 0.9672, 0.4904], ["H", "2i", 0.3306, 0.6087, 0.1309], ["H", "2i", 0.3044, 0.2997, 0.8553], ["H", "2i", 0.3704, 0.0114, 0.8547], ["H", "2i", 0.4208, 0.0218, 0.2199], ["H", "2i", 0.4197, 0.699, 0.8273], ["H", "2i", 0.4469, 0.5688, 0.6388], ["H", "2i", 0.4574, 0.1954, 0.3052], ["H", "2i", 0.4673, 0.8125, 0.1094], ["B", "2i", 0.3838, 0.3403, 0.5314], ["O", "2i", 0.3717, 0.1697, 0.6142], ["O", "2i", 0.4481, 0.3599, 0.6542], ["N", "2i", 0.465, 0.6828, 0.6024]], "relaxed_in": "r²SCAN+rVV10", "starting_structure": "a measured one from the Crystallography Open Database"}, "values": {"mean_charges_e": {"C": 0.06, "H": 0.04, "B": 2.26, "O": -1.34, "N": -1.26}, "charges_of_unlike_sites_e": {"C1": -0.05, "C2": -0.05, "C3": -0.05, "C4": -0.05, "C5": -0.06, "C6": -0.02, "C7": 0.02, "C8": -0.6, "C9": 0.29, "C10": 0.02, "C11": 0.52, "C12": 0.53, "C13": 0.29, "H1": 0.04, "H2": 0.05, "H3": -0.02, "H4": -0.01, "H5": 0.1, "H6": 0.07, "H7": -0.01, "H8": 0.03, "H9": -0.02, "H10": 0.07, "H11": 0.0, "H12": 0.06, "H13": -0.01, "H14": -0.01, "H15": 0.0, "H16": 0.0, "H17": 0.02, "H18": 0.47, "H19": 0.05, "H20": 0.01}, "mean_basin_volumes_Å3": {"C": 9.5, "H": 6.5, "B": 1.6, "O": 14.0, "N": 9.5}}, "ground_state": {"method": "r²SCAN+rVV10", "program": "our DFT code", "energy_above_hull_meV_per_atom": 149, "magnetic_order": "none"}, "notes_on_the_results": {"notes": ["The remaining notes are on the crystal's structure and ground state.", "Its volume ends 6% smaller than in the measured structure from which it began. The calculation leaves out thermal and zero-point expansion."]}, "run_times": {"this_property": ["Our DFT code, r²SCAN+rVV10 single point with Bader charges (74 atoms, 64 k-points): 62 s on 16 vCPUs (AMD EPYC)."]}}